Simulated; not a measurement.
{"formula": "K2Mn(SO4)2·2H2O", "space_group": "P-1", "property": "the paramagnet's gap, local moments and mass enhancement, from its d electrons' repulsion", "method": {"name": "DFT+DMFT, starting from the crystal as relaxed in r²SCAN+U (U = 1.7 eV on Mn)", "program": "w2dynamics 1.1.5; Quantum ESPRESSO 7.5; TRIQS 4.0.2", "settings": {"double_counting": "following", "kelvin": 600, "anion_u": true}, "run_in": "PBEsol+DMFT at 600 K", "by_quantity": ["band gap: PBEsol+DMFT at 600 K, paramagnetic"], "in_general": "Dynamical mean-field theory solves open d shells' density–density repulsion by quantum Monte Carlo, without magnetic order, spin–orbit coupling or correlations between atoms. It starts from DFT, with a fixed U lowering anions' p levels. U is from linear response (±0.5 eV), and J 70% of the atom's. Gaps are mostly within 1 eV of measurement (Fe₂O₃'s is nearly doubled), γ within about threefold. Some Mott insulators stay metallic. Its bands are r²SCAN's, or PBEsol's if that loop fails, lets a d count run away or loses a high spin. In our tests, whose pseudopotentials kept their model core charges, its gaps on r²SCAN's and PBEsol's bands differed by up to about 0.8 eV, either way. On r²SCAN's bands with those pseudopotentials, over a third of the high-spin oxides of Mn, Fe and Co didn't settle, and so got no values. On PBEsol's, the fluoride MnF₂'s gap is 2 to 4 eV too narrow. Quantum ESPRESSO gives the bands and U. TRIQS gives the orbitals and lattice sums, and w2dynamics the Monte Carlo, which TRIQS repeats. Our own scripts run the loop, fit the self-energy, and derive gaps, masses and γ.", "caveats": ["A broad band may give none, though it holds many states. The gap is found from a self-energy that is continued from imaginary frequencies, so gaps that differ by under about 0.4 eV may differ only by noise.", "Hund's coupling, the double counting and the use of a U on anions were chosen here to suit measured gaps, masses and heat capacities, perhaps including this crystal's."]}, "structure": {"cell": {"a": 6.543, "b": 7.312, "c": 10.693, "alpha": 72.76, "beta": 74.07, "gamma": 69.93}, "sites": [["K", "2i", 0.2102, 0.249, 0.0994], ["K", "2i", 0.2635, 0.733, 0.43], ["Mn", "2i", 0.2465, 0.0321, 0.7496], ["H", "2i", 0.1616, 0.4315, 0.7173], ["H", "2i", 0.2638, 0.6563, 0.8612], ["H", "2i", 0.3694, 0.6769, 0.7082], ["H", "2i", 0.3659, 0.3355, 0.7923], ["S", "2i", 0.2559, 0.7748, 0.075], ["S", "2i", 0.2679, 0.2274, 0.4138], ["O", "2i", 0.0746, 0.3693, 0.36], ["O", "2i", 0.1113, 0.8752, 0.1846], ["O", "2i", 0.142, 0.6585, 0.0417], ["O", "2i", 0.1903, 0.1068, 0.5468], ["O", "2i", 0.235, 0.7271, 0.7721], ["O", "2i", 0.2931, 0.3187, 0.729], ["O", "2i", 0.3087, 0.9327, 0.9558], ["O", "2i", 0.3929, 0.087, 0.323], ["O", "2i", 0.4165, 0.3324, 0.4255], ["O", "2i", 0.4646, 0.6446, 0.1184]], "relaxed_in": "r²SCAN+U (U = 1.7 eV on Mn)", "starting_structure": "a measured one from the Crystallography Open Database"}, "values": {"paramagnet's_state_by_DMFT_(insulator_semimetal_bad_metal_damped_metal_or_Fermi_liquid)": "insulator", "paramagnet's_gap_by_DMFT_in_eV": 6.1, "magnetic_ions'_share_of_the_states_at_the_poorer_edge_of_the_gap_by_DMFT_taken_as_0_if_there_is_no_gap_or_a_wide_band_sets_it_in_%": 0, "mass_enhancement_by_DMFT": null, "electronic_heat_capacity_coefficient_γ_by_DMFT_per_formula_unit_in_mJ/(mol_K²)": null, "paramagnet's_largest_lasting_local_moment_along_one_axis_by_DMFT_in_μB": 4.9, "largest_instantaneous_local_moment_along_one_axis_by_DMFT_in_μB": 4.89}, "notes_on_the_results": {"notes": ["DFT+DMFT of the paramagnet at 600 K, by w2dynamics and TRIQS on Quantum ESPRESSO's PBEsol bands without spin. The p levels are lowered by a fixed U, from linear response in other compounds: 8 eV on O. The d shells have U from linear response and J at 70% of the free atom's: 7.2 and 0.76 eV for Mn. r²SCAN's bands were tried first, but the loop didn't settle in two runs.", "The paramagnet is an insulator, with a gap of 6.1 eV, where the bands have none. A wide band with few states sets that gap. The main bodies of states begin 6.6 eV apart, and are 67% Mn d on the filled side and 24% Mn d on the empty one.", "Mn's d shell holds 5.10 electrons with its share of the bonds (5.41 in the bands), and that number fluctuates by ±0.33. Electrons in each orbital, lowest level first: t₂g 1.01; t₂g 1.01; t₂g 1.01; eg 1.04; eg 1.04.", "Mn's moment is 4.89 μB at any instant, as a root mean square along one axis, and 4.88 μB of that lasts rather than being screened. Its d states peak at about −4.4, −3.2 and +4.2 eV from the middle of the gap. Peaks that lie over 1 eV away are rough, and may merge. A broad band may give none, though it holds many states. The gap is found from a self-energy that is continued from imaginary frequencies, so gaps that differ by under about 0.4 eV may differ only by noise."]}, "run_times": {"this_calculation": ["Quantum ESPRESSO, DFPT@PBEsol linear-response Hubbard U with its ground state, 2 runs (38 atoms, 1 perturbed atom): 7.8 min (coarse k- and q-meshes) and 57 min (coarse k-mesh, q-mesh spanning at least 12 Å) on 16 vCPUs (AMD EPYC)."]}}